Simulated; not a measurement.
{"formula": "Tl4YAc3S8", "space_group": "R-3m", "property": "electric field gradients and quadrupole couplings", "method": {"name": "r²SCAN+rVV10", "program": "dft", "known_error": "In our tests on 74 crystals, 83 quadrupole couplings of various elements lay typically 10% from the measured ones, and within 25% four times in five, though small ones can be far off."}, "notes": ["The gradients are for atoms at rest. Vzz is the tensor's principal value of largest size. A coupling is the size of eQVzz/h, for the isotope's tabulated quadrupole moment Q (Stone, IAEA, INDC(NDS)-0833, 2021). A site's number counts its element's sites in the structure's order.", "Spin–orbit coupling is left out, which can move the gradients at and beside Tl. In our tests it moved some heavy elements' by next to nothing, and Bi's in Bi₂Se₃ by over half.", "We haven't compared a gradient at Tl1, Tl2 and Ac with measurement, so the known error doesn't cover it.", "The remaining notes are on the crystal's structure and ground state.", "The gap in r²SCAN+rVV10 is typically 20 to 30% too narrow, by our tests.", "With spin–orbit coupling a gap in r²SCAN+rVV10 is usually too narrow, so it needn't be nearer the real one than the gap without."], "values": {"sites": {"Tl1": {"Vzz_1e21_V_per_m2": -4.06, "asymmetry": 0.0}, "Tl2": {"Vzz_1e21_V_per_m2": -5.41, "asymmetry": 0.13}, "Y": {"Vzz_1e21_V_per_m2": 1.66, "asymmetry": 0.0}, "Ac": {"Vzz_1e21_V_per_m2": 16.3, "asymmetry": 0.37}, "S1": {"Vzz_1e21_V_per_m2": 1.62, "asymmetry": 0.0, "Vzz_axis": "along c", "isotope": "33S", "quadrupole_coupling_size_MHz": 2.72, "highest_NQR_line_MHz": 1.36}, "S2": {"Vzz_1e21_V_per_m2": 1.82, "asymmetry": 0.73, "Vzz_axis": "towards a neighbouring Y", "isotope": "33S", "quadrupole_coupling_size_MHz": 3.05, "highest_NQR_line_MHz": 1.65}}}, "structure": {"cell": {"a": 8.612, "c": 22.105}, "sites": [["Tl", "3a", 0, 0, 0], ["Tl", "9e", 0.5, 0, 0], ["Y", "3b", 0, 0, 0.5], ["Ac", "9d", 0.5, 0, 0.5], ["S", "6c", 0, 0, 0.2392], ["S", "18h", 0.1575, 0.8425, 0.5694]], "relaxed_in": "r²SCAN+rVV10", "starting_structure": "a calculated one from the Alexandria database"}, "ground_state": {"method": "r²SCAN+rVV10", "program": "dft", "energy_above_hull_meV_per_atom": 54, "magnetic_order": "none"}, "notes_on_the_results": {"notes": ["By Löwdin's projections, S1's p orbital along the axis of Vzz holds 1.52 electrons, and the two across it 1.55 each on average; S2's p orbital along the axis of Vzz holds 1.56 electrons, and the two across it 1.57 each on average. These counts move charge from anions to cations, so they compare only between sites with like neighbours, and to about 0.03 electron. In our tests an imbalance of under 0.2 electron followed the gradient poorly."]}, "run_times": {"this_property": ["r²SCAN+rVV10 single point with electric field gradients (16 atoms, 108 k-points): 15 s on 16 vCPUs (Intel Xeon).", "r²SCAN+rVV10 single point (16 atoms, 108 k-points): 17 s on 16 vCPUs (Intel Xeon).", "Together these used 8.5 vCPU-minutes."]}}